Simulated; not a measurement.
{"formula": "BSeF", "space_group": "Pm", "property": "spin–orbit splittings at the band edges", "method": {"name": "r²SCAN with spin–orbit coupling", "program": "dft", "known_error": "In our tests on 11 semiconductors with no atom heavier than tellurium, r²SCAN's split-off energies were typically 5% under the measured ones (in Carrier and Wei, arXiv:cond-mat/0403409), while its gaps are usually too narrow, and its spin splittings have had only one test against measurement (Sakano et al., arXiv:1205.3005)."}, "notes": ["The bands, and so the gap, were made self-consistent with spin–orbit coupling, with no atom moved.", "Coordinates of k are in the reciprocal axes of the conventional cell.", "The remaining notes are on the crystal's structure and ground state.", "The gap in r²SCAN+rVV10 is typically 20 to 30% too narrow, by our tests."], "caution": "The crystal's structure or ground state is in some doubt; see the notes after the results.", "structure": {"cell": {"a": 4.684, "b": 3.29, "c": 6.113, "beta": 103.75}, "sites": [["B", "1a", 0, 0, 0], ["B", "1b", 0.415, 0.5, 0.724], ["Se", "1a", 0.1279, 0, 0.695], ["Se", "1b", 0.7317, 0.5, 0.03], ["F", "1a", 0.2321, 0, 0.1806], ["F", "1b", 0.5364, 0.5, 0.5447]], "relaxed_in": "r²SCAN+rVV10", "starting_structure": "a calculated one from the Alexandria database"}, "values": {"r²SCAN_gap_without_the_coupling_eV": 3.74, "r²SCAN_gap_with_the_coupling_eV": 3.72, "valence_top_at": "near k = (0, 0.01, 0)", "conduction_bottom_at": "near k = (0.33, 0, 0.21)", "valence_spin_splitting_meV": 11, "valence_spin_splitting_coefficient_α_eV_Å": 0.4, "conduction_spin_splitting_meV": 0}, "ground_state": {"method": "r²SCAN+rVV10", "program": "dft", "energy_above_hull_meV_per_atom": 32, "magnetic_order": "none"}, "notes_on_the_results": {"notes": ["Without the coupling, neither edge is a threefold level that lies clear of the other bands, so no split-off energy is given.", "Spins at the valence edge: the band's two branches lie 11 meV apart. The edge lies 0.013 Å⁻¹ from Γ, where time reversal makes them meet, and under 1 meV higher than the band there. Near Γ they part by 2αk, with a linear coefficient α of 0.40 eV Å along [0 1 0] and next to nothing across it. The spins keep mostly to one axis, along [1 0 3]. Their component along it makes up 100% of their squared length, with each direction of k weighted by its splitting squared. Rashba's pattern makes up 47% of the spins' squared length, with the same weights.", "Spins at the conduction edge: the band's two branches lie within 1 meV of each other. The edge is a valley away from the k-points at which time reversal makes them meet, so it has no linear coefficient. Of such points the band comes nearest to the edge at Γ, 91 meV higher, near which its branches part by 2αk, with α of 0.24 eV Å along [0 1 0] and next to nothing across it.", "The remaining notes are on the crystal's structure and ground state.", "The crystal's relaxation moved far from the starting structure."]}, "run_times": {"this_property": ["r²SCAN single point, 2 runs (6 atoms): 6 s (96 k-points) and 13 s (384 k-points) on 4 vCPUs (AMD EPYC).", "r²SCAN single point with band energies, 2 runs (6 atoms, 96 k-points): 7 s (bands at 20 k-points) and 12 s (bands at 185 k-points) on 4 vCPUs (AMD EPYC).", "r²SCAN+SOC single point with band energies (6 atoms, 96 k-points, with a search for the band edges over many further k-points): 10 s on 16 vCPUs (AMD EPYC).", "Together these used 5.2 vCPU-minutes."]}}